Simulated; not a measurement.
{"formula": "In2TeSe4", "space_group": "I4/m", "property": "point defect", "of": {"defect": "Sn on In's site"}, "method": {"name": "r²SCAN+rVV10 supercell at one k-point, searched from several starting structures in PBEsol, corrected for its size, and set against HSE06's band edges", "program": "VASP 6.6.1, with our DFT code for the band edges and the permittivity, and pydefect 0.10.1 for the correction", "known_error": "Twenty donors' levels were 0.15 eV from measured ones on average, but the seven deeper than 0.1 eV were 0.4 off and the worst 1.4; formation energies were 0.5 eV off for Schottky and Frenkel pairs, nearly all in halides, and a like calculation of neutral oxygen vacancies was 0.8 eV off."}, "notes": ["Charges from +1 to −1 were calculated, in a supercell of 56 atoms whose images lie 12.8 Å apart. There, at one mean-value k-point, away from Γ, VASP relaxed nine defect structures with PBEsol, and then, with r²SCAN+rVV10, the best at each charge that the defect held. A relaxation stops, often at its first step in the second functional, once it is predicted to gain under 4 meV more in the first or 8 meV in the second, and that gain is counted. One that runs out of steps may have up to 50 meV left. The size correction (after Kumagai and Oba) uses a static permittivity of 10 to 23 by axis.", "Only the nearest neighbours are listed, so longer bonds may be left out.", "The remaining notes are on the crystal's structure and ground state.", "The gap in r²SCAN+rVV10 is typically 20 to 30% too narrow, by our tests."], "caution": "Some of these results are doubtful; see the notes after them.", "values": {"host_band_gap_eV": 2.05, "stable_charges": [1, -1], "further_charges_may_be_stable": true, "transition_levels": [{"charges": "+1/-1", "above_valence_band_eV": 1.44, "below_conduction_band_eV": 0.61}], "formation_energy_with_fermi_level_at_valence_band_top_eV": {"+1": -0.54, "-1": 2.33}, "formation_energy_with_fermi_level_in_mid_gap_eV": 0.48, "growth_for_these_energies": {"favours_the_defect": "most", "chemical_potentials_from_elements_at_0_K_eV": {"Sn": -1.25, "In": -1.62}, "in_equilibrium_with": ["solid Te₂Se from our own calculations", "solid In₂Se₃ (structure by analogy)", "solid SnSe₂ from the Materials Project"]}}, "structure": {"cell": {"a": 7.566, "c": 6.965}, "sites": [["In", "4d", 0, 0.5, 0.25], ["Te", "2a", 0, 0, 0], ["Se", "8h", 0.1891, 0.3236, 0]], "relaxed_in": "r²SCAN+rVV10", "starting_structure": "a calculated one from the Alexandria database"}, "ground_state": {"method": "r²SCAN+rVV10", "program": "our DFT code", "energy_above_hull_meV_per_atom": 0, "magnetic_order": "none"}, "notes_on_the_results": {"notes": ["Aligned by the mean electrostatic potential, HSE06's valence-band top lies 0.28 eV below r²SCAN+rVV10's, and its conduction-band bottom 0.16 eV above r²SCAN+rVV10's, whose gap is 1.61 eV with the supercell's settings. These values leave out spin–orbit coupling, which hardly changes the ground state's gap. Unless it is said below, a deep level stays put while those edges move, so its depth changes by that edge's shift.", "The level (+1/−1) is where those two charges cross, but the charge 0 may be stable between them, since the search for a trapped electron found only one that has at most a quarter of its orbital on any one atom, and whose depth this method can't give. Such a carrier can still be a small polaron that one atom shares with its neighbours. By r²SCAN or r²SCAN+rVV10, with the self-interaction taken out, most that we examined had over two thirds of their orbital on seven atoms. The charge of −1 may not be stable at all, since the state at a charge of 0 may lie lower.", "At a charge of +1, it has 4 Se at 2.57 Å, where In had 4 Se at 2.62 Å. At a charge of −1, it has 5 Se at 2.85 to 3.36 Å, where In had 4 Se at 2.62 Å, and lies 0.5 Å off the site.", "These further numbers aren't settled. A state at a charge of 0 isn't counted, since a carrier might trap itself more deeply. If it is counted, then by r²SCAN+rVV10's own states, at +1, 0 and −1, the metastable (+1/0) lies 0.53 eV below the conduction-band bottom. At a charge of 0 the search for a trapped electron found one that is bound by 0.62 eV, but only 23% of it lies on its leading atom. The distortion that traps the electron costs 0.54 eV, so that its light would peak at 0.89 eV.", "With the Fermi level less than 0.54 eV above the valence-band top its energy is below zero, so it would form until it had pushed the Fermi level back."]}, "run_times": {"this_property": ["Our DFT code, r²SCAN single point, 2 runs (7 atoms): 5 s (45 k-points) and 33 s (192 k-points) on 4 vCPUs (Intel Xeon Platinum 8488C).", "Our DFT code, r²SCAN single point with band energies, 5 runs (7 atoms): from 5 s (45 k-points, bands at 43 k-points) to 15 s (45 k-points, bands at 57 k-points) on 4 vCPUs, summing to 53 s.", "Our DFT code, HSE06 single point with band energies (7 atoms, 45 k-points, bands at 7 k-points): 72 s on 16 vCPUs (Intel Xeon).", "Our DFT code, r²SCAN DFPT Γ-point phonons, permittivity and Born charges with their ground state (7 atoms, 72 k-points, 6×6×6 k-mesh for the density and further k-points of its own for the field's response): 3.3 min on 4 vCPUs (Intel Xeon Platinum 8375C).", "pydefect, finite-size charge corrections, 13 runs: 2 to 3 s each on 4 vCPUs (AMD EPYC), summing to 32 s.", "Its runs, timed or not, include those on the perfect crystal, and any on an element, but not those behind its hull of competing phases."]}}